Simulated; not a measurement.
{"formula": "Cs2Sr(SeO3)2", "space_group": "R-3m", "property": "electric field gradients and quadrupole couplings", "method": {"name": "r²SCAN", "program": "dft", "known_error": "In our tests on 74 crystals, 83 quadrupole couplings of various elements lay typically 10% from the measured ones, and within 25% four times in five, though small ones can be far off."}, "notes": ["The gradients are for atoms at rest. Vzz is the tensor's principal value of largest size. A coupling is the size of eQVzz/h, for the isotope's tabulated quadrupole moment Q (Stone, IAEA, INDC(NDS)-0833, 2021).", "The remaining notes are on the crystal's structure and ground state.", "The gap in r²SCAN is typically 20 to 30% too narrow, by our tests."], "values": {"sites": {"Cs": {"Vzz_1e21_V_per_m2": 1.12, "asymmetry": 0.0, "isotope": "133Cs", "quadrupole_coupling_size_MHz": 0.093, "highest_NQR_line_MHz": 0.02}, "Sr": {"Vzz_1e21_V_per_m2": -2.52, "asymmetry": 0.0, "isotope": "87Sr", "quadrupole_coupling_size_MHz": 18.6, "highest_NQR_line_MHz": 3.1}, "Se": {"Vzz_1e21_V_per_m2": -32.8, "asymmetry": 0.0}, "O": {"Vzz_1e21_V_per_m2": 13.5, "asymmetry": 0.1, "Vzz_axis": "towards a neighbouring Se", "isotope": "17O", "quadrupole_coupling_size_MHz": 8.39, "highest_NQR_line_MHz": 2.51}}}, "structure": {"cell": {"a": 6.07, "c": 21.164}, "sites": [["Cs", "6c", 0, 0, 0.1994], ["Sr", "3a", 0, 0, 0], ["Se", "6c", 0, 0, 0.3764], ["O", "18h", 0.1474, 0.8526, 0.5908]], "relaxed_in": "r²SCAN", "starting_structure": "a calculated one, made by putting other elements into a structure from the Materials Project or the Crystallography Open Database and relaxing it with the learned potential PET-OMat"}, "ground_state": {"method": "r²SCAN", "program": "dft", "energy_above_hull_meV_per_atom": 2, "magnetic_order": "none"}, "notes_on_the_results": {"notes": ["Among the atoms of O, Vzz lies along 3 different directions.", "By Löwdin's projections, O's p orbital along the axis of Vzz holds 1.39 electrons, and the two across it 1.77 each on average. These counts move charge from anions to cations, so they compare only between sites with like neighbours, and to about 0.03 electron. In our tests such counts followed large changes of a gradient, but not always those of about 10%."]}, "run_times": {"this_property": ["r²SCAN single point with electric field gradients (11 atoms, 196 k-points): 4 s on 4 vCPUs (AMD EPYC).", "r²SCAN single point (11 atoms, 196 k-points): 5 s on 4 vCPUs (AMD EPYC).", "Together these used 36 vCPU-seconds."]}}